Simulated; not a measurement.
{"material": "amorphous B₆₈C₃₂ at 1.972 g/cm³", "nominal_atomic_percent": {"B": 68.0, "C": 32.0}, "how_its_cells_were_made": "Learned potentials (NEPs) cooled 6 melts of about 100 atoms (starting temperature 2600 to 3000 K) at 6.2 to 25 K/ps, at the stated density. Of several coolings of each, the amorphous one of lowest energy was annealed by the learned potential PET-MAD. The amorphous ones were 6 from NEP89. VASP, in r²SCAN+rVV10 without spin, then relaxed each glass's atoms at 0 K. Springs hindered gas molecules from forming while it was hot. The density is an input. So fast a quench leaves far more dangling bonds than a real film has, and the composition may really crystallise or unmix.", "cell": "Number 3 of 6. One cell's values scatter about the glass's.", "atoms_in_the_cell": {"B": 68, "C": 32}, "structure": {"method": "A learned potential's quench, last relaxed in r²SCAN+rVV10 by our DFT code.", "cubic_cell_side_angstrom": 9.805, "positions_angstrom": {"B": [[3.3, 3.9, 9.02], [3.21, 3.12, 0.75], [1.39, 5.76, 0.31], [5.55, 2.37, 4.44], [9.32, 2.98, 3.54], [6.59, 3.51, 3.47], [4.98, 4.51, 2.92], [3.44, 5.43, 6.17], [7.14, 1.64, 8.99], [4.15, 9.66, 1.43], [2.83, 9.64, 8.76], [6.5, 0.13, 7.98], [5.3, 1.55, 8.71], [4.67, 3.07, 8.11], [3.73, 7.02, 2.88], [4.1, 8.7, 2.88], [7.02, 7.33, 6.48], [8.34, 1.26, 0.54], [2.76, 2.7, 7.98], [4.37, 1.55, 6.95], [6.35, 0.57, 2.26], [2.48, 1.33, 9.6], [6.42, 5.8, 8.35], [2.48, 1.42, 2.55], [4.42, 8.72, 9.34], [0.83, 7.09, 3.58], [9.41, 3.59, 9.2], [4.49, 0.11, 8.07], [0.82, 4.98, 3.02], [7.8, 3.09, 9.78], [2.89, 7.97, 9.26], [8.4, 0.44, 8.71], [4.43, 3.16, 1.91], [4.12, 0.62, 9.71], [1.84, 4.4, 8.05], [4.96, 5.22, 5.71], [7.66, 8.54, 1.19], [5.66, 5.86, 4.15], [5.73, 1.53, 5.86], [7.03, 6.16, 5.14], [1.76, 2.33, 5.17], [1.74, 8.57, 2.6], [8.04, 3.4, 7.99], [9.62, 7.56, 6.37], [2.93, 0.22, 7.01], [0.75, 2.74, 1.49], [8.44, 8.58, 8.11], [8.0, 1.57, 7.39], [4.8, 4.82, 8.75], [3.17, 5.7, 8.22], [8.5, 5.21, 4.36], [9.78, 1.38, 7.99], [6.6, 4.1, 0.68], [5.08, 3.95, 4.58], [3.91, 3.02, 3.53], [5.7, 2.06, 2.75], [9.64, 6.13, 8.38], [4.8, 6.04, 7.31], [0.03, 2.46, 5.73], [7.99, 9.68, 5.75], [5.66, 6.5, 1.28], [5.65, 4.42, 7.17], [8.02, 5.51, 6.41], [0.75, 5.61, 5.9], [9.77, 7.27, 1.72], [1.72, 1.2, 8.05], [8.86, 9.58, 3.0], [2.54, 1.81, 6.57]], "C": [[0.33, 5.75, 4.34], [0.17, 8.44, 2.79], [6.2, 7.97, 1.47], [7.88, 0.21, 1.77], [1.12, 6.09, 1.86], [5.94, 5.43, 0.05], [9.35, 2.5, 0.54], [8.97, 7.42, 9.05], [4.93, 6.04, 2.7], [9.2, 2.61, 7.14], [5.59, 8.58, 8.31], [2.94, 9.69, 2.56], [0.6, 4.84, 9.04], [8.65, 0.47, 4.45], [2.08, 2.02, 1.13], [2.19, 7.03, 2.67], [2.11, 5.15, 6.69], [7.19, 4.61, 7.4], [8.09, 3.94, 3.67], [8.29, 8.35, 6.52], [8.75, 7.62, 0.61], [5.86, 7.27, 7.51], [0.93, 3.4, 2.95], [9.14, 1.75, 4.45], [2.21, 8.87, 6.3], [5.5, 9.04, 2.14], [6.92, 0.73, 6.51], [2.45, 6.61, 9.31], [2.2, 2.57, 3.7], [1.17, 8.23, 6.14], [9.43, 6.04, 6.83], [5.94, 3.56, 1.98]]}}, "density": {"method": "It's an input.", "g_per_cm3": 1.97}, "pressure": {"method": "The static pressure at that density, in r²SCAN+rVV10 by our DFT code.", "known_error": "It was within 1.5 GPa of VASP's in 19 films. It depends on the quench, and isn't a prediction of a deposited film's stress.", "gpa": -9.3}, "thermal_conductivity": {"method": "Calculated by the harmonic theory of Allen and Feldman, in r²SCAN+rVV10 without spin, by our plane-wave PAW DFT code. That relaxed the cell's atoms again at its volume, to 0.003 eV/Å, and found its force constants by perturbation theory, at 500 eV and the k-point (¼, ¼, ¼). They were interpolated to 4×4×4 wavevectors. The long-ranged forces of the Born charges are left out in this cell, where the filled and empty levels at that k-point, which may be a defect's, lie within 0.5 eV, and the levels there are smeared by 0.05 eV. A mode's diffusivity sums its couplings to the others by the heat flux, and we gave that sum's delta function a Gaussian's standard deviation of 2.1 meV, which is four spacings of the lower half of the modes. The modes have Bose–Einstein statistics, and the structure is frozen at every temperature. Anharmonicity, the long free paths of sound waves, any electrons' heat and a film's interfaces are left out.", "known_error": "It failed its check, and can read far too low. For 17 films of silicon nitride, silicon and carbon at room temperature, it gave a median 0.7 of the measured value, and 0.4 to 1.0 for eight in ten. It told them apart no better than one constant does. Hydrogenated silicon came out at a third of the measured value, and a bulk diamond-like carbon at under a tenth. Three carbon films read 0.8 to 1.5 at room temperature, and 0.4 to 0.9 at 100 K.", "cautions": ["Some of these results are doubtful; see the notes after them."], "at_300_k_w_per_m_k": 1.45, "along_x_y_and_z_at_300_k_w_per_m_k": [1.57, 1.41, 1.38], "by_temperature_w_per_m_k": {"100 K": 0.435, "150 K": 0.756, "200 K": 1.04, "250 K": 1.27, "300 K": 1.45, "400 K": 1.7, "500 K": 1.84, "600 K": 1.93}, "notes_on_the_results": {"cautions": ["In this cell, halving or doubling the Gaussian changes the value at 100 K by 22%."]}}, "run_times": ["r²SCAN+rVV10 relaxation, perturbation theory and Allen–Feldman sums in our DFT code (100 atoms): 354 s on 16 vCPUs (AMD EPYC)."]}